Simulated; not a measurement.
{"series": "Scattering at one chosen face of each conductor, with about 8 N atoms on each nm², laid at random and annealed", "what_changes": "the conductor, and with it the face", "about": "These values are gathered from the members' own records, and the series may have further members that aren't given here. A pair of members is compared in the methods that have both. The methods disagree on it if two put it in opposite orders, each by more than any stated margin, and it's otherwise too close to tell if one is within that margin. Signs are counted likewise. A percentage is null where the mean size is within the margin. Agreement between methods doesn't show that they're right.", "quantities": [{"quantity": "drift_lost", "methods_and_checks": ["Plane-wave PAW DFT in the DFT code gave the probabilities with which the face reflects each Bloch state at the Fermi level of a half-infinite crystal into each other one. Boltzmann's equation then gave what that costs a current along the face, with the crystal's own band velocities and one mean free path for all states. Nothing is fitted. Structures were relaxed in r²SCAN (with rVV10 under a sheet), in cells about 1 nm wide, but for steps and ordered layers. A learned potential first relaxed any defects and roughness, and annealed or melted any cover that was laid at random, which may have ordered. All methods share those structures. Faces and their endings were chosen by their geometry, and not by their energies. drift_lost is 0 for a face that keeps every electron's velocity along it, and 1 for a diffuse one, and it passes 1 where electrons are turned back. One minus it is the specularity that gives a thick film the same resistivity under Fuchs' boundary condition on this crystal's own Fermi surface. That isn't the one that the free-electron formula would fit, nor the share that keeps its wavevector. The added resistivity times the thickness is for one such face on a film that is much thicker than the mean free path, and doesn't depend on that path. Both are means over the current's directions in the face, unless one is named. A point defect's cross-section is the rise in drift_lost over the flat bare face's, times the area for each defect. The atoms are frozen. Left out are roughness on scales beyond the cell, any conduction by surface states or by a covering layer itself, collisions while an electron lingers at the face, and a thin film's own quantised bands. This method missed its lab check. The main method differed from 14 measured rises in resistivity of thin single-crystal films, of 6 elemental metals, by a factor of 1.8 on average (all too low), with a guessed roughness or cover and the other face diffuse. In the one magnet it was over fourfold too low. It differed from 12 measured effects of covering or roughening a face by a factor of 2.0 on average, and on differences between one metal's covers did hardly better than predicting none. Nearly all of those measurements are from one laboratory. No compound has a firm check. Earlier calculations of scattering at faces missed too. For adsorbates in eight small cells, a cutoff of 570 eV, a thicker slab and a denser self-consistent mesh each moved drift_lost by at most 1.5%, four times the summed k-points by at most 3% (but one bare face's by 7%), and a deeper and finer relaxation by at most 6%. Cells 1.5 times as wide moved it by at most 3% for four rough faces and by +13% for an oxidised one, and raised four lone adsorbates' cross-sections by 0 to 23%. A smearing of 0.2 eV can itself change a face's reflections. Quantum wave packets, in tight-binding models fitted to DFT, were run on wide unrelaxed films 4 to 10 nm thick, with a lifetime of 15 fs. Their rise over the bulk's resistivity was the following multiple of this model's for the same finite film: 1.07 to 1.4 for rough Cu(111) and Cu(100), 1.4 to 1.6 for rough Rh(111), 1.6 to 2.4 for rough Mo(100), 0.8 to 0.9 for flat Cu(111), 1.2 to 1.3 for flat Rh(111), and 1.6 to 1.9 for flat Mo(100). On flat Cu(100) they gave a rise of 2 to 4%, where this model gives under 0.5%."], "members": [{"member": "Cu(111)", "note": "Of the 7 atoms that were laid on each sample, only 5 and 5 stayed.", "r²SCAN": 0.87, "PBEsol": 0.883, "LAK": 0.862}, {"member": "Al(111)", "r²SCAN": 0.847, "PBEsol": 0.848, "LAK": 0.85}, {"member": "Co(0001)"}, {"member": "CoAl(110)"}, {"member": "CoSi2(111), ending in Si that lies 0.77 Å above the next layer, of Co", "note": "Of the 12 atoms that were laid on each sample, only 10 and 10 stayed.", "r²SCAN": 0.707, "PBEsol": 0.722, "LAK": 0.693}, {"member": "CuAl2(110), ending in Al that lies 1.35 Å above the next layer, of Al (cut 1)", "r²SCAN": 0.919, "PBEsol": 0.923, "LAK": 0.911}, {"member": "Ir(111)", "r²SCAN": 0.839, "PBEsol": 0.846, "LAK": 0.842, "PBEsol+SOC": 0.855}, {"member": "IrAl(110)", "note": "Its own record has a doubt."}, {"member": "Mo(110)", "note": "Its two samples' drift_lost differs by 0.06.", "r²SCAN": 0.711, "PBEsol": 0.74, "LAK": 0.7}, {"member": "NiAl(110)", "note": "Of the 7 atoms that were laid on each sample, only 7 and 5 stayed. Its two samples' drift_lost differs by 0.08.", "r²SCAN": 0.888, "PBEsol": 0.881, "LAK": 0.887}, {"member": "NiSi(010)"}, {"member": "NiSi2(111), ending in Si that lies 0.78 Å above the next layer, of Ni", "r²SCAN": 0.715, "PBEsol": 0.743, "LAK": 0.709}, {"member": "Rh(111)", "r²SCAN": 0.799, "PBEsol": 0.808, "LAK": 0.806}, {"member": "RhAl(110)", "note": "Of the 8 atoms that were laid on each sample, only 8 and 4 stayed. Its two samples' drift_lost differs by 0.08. Its own record has a further doubt."}, {"member": "Ru(0001)", "r²SCAN": 0.794, "PBEsol": 0.801, "LAK": 0.784}, {"member": "RuAl(110)", "note": "Its two samples' drift_lost differs by 0.06.", "r²SCAN": 0.747, "PBEsol": 0.757, "LAK": 0.753}, {"member": "TiSi2(001)", "note": "In this cell the flat bare face is reconstructed, with its outermost atoms 0.16 Å rms off the crystal's period. It may differ in another cell or when warm. Its two samples' drift_lost differs by 0.06.", "r²SCAN": 0.806, "PBEsol": 0.808, "LAK": 0.81}, {"member": "W(110)", "r²SCAN": 0.598, "LAK": 0.589, "PBEsol+SOC": 0.63}]}, {"quantity": "one face's added resistivity times the film's thickness, in µΩ cm nm", "methods_and_checks": ["Plane-wave PAW DFT in the DFT code gave the probabilities with which the face reflects each Bloch state at the Fermi level of a half-infinite crystal into each other one. Boltzmann's equation then gave what that costs a current along the face, with the crystal's own band velocities and one mean free path for all states. Nothing is fitted. Structures were relaxed in r²SCAN (with rVV10 under a sheet), in cells about 1 nm wide, but for steps and ordered layers. A learned potential first relaxed any defects and roughness, and annealed or melted any cover that was laid at random, which may have ordered. All methods share those structures. Faces and their endings were chosen by their geometry, and not by their energies. drift_lost is 0 for a face that keeps every electron's velocity along it, and 1 for a diffuse one, and it passes 1 where electrons are turned back. One minus it is the specularity that gives a thick film the same resistivity under Fuchs' boundary condition on this crystal's own Fermi surface. That isn't the one that the free-electron formula would fit, nor the share that keeps its wavevector. The added resistivity times the thickness is for one such face on a film that is much thicker than the mean free path, and doesn't depend on that path. Both are means over the current's directions in the face, unless one is named. A point defect's cross-section is the rise in drift_lost over the flat bare face's, times the area for each defect. The atoms are frozen. Left out are roughness on scales beyond the cell, any conduction by surface states or by a covering layer itself, collisions while an electron lingers at the face, and a thin film's own quantised bands. This method missed its lab check. The main method differed from 14 measured rises in resistivity of thin single-crystal films, of 6 elemental metals, by a factor of 1.8 on average (all too low), with a guessed roughness or cover and the other face diffuse. In the one magnet it was over fourfold too low. It differed from 12 measured effects of covering or roughening a face by a factor of 2.0 on average, and on differences between one metal's covers did hardly better than predicting none. Nearly all of those measurements are from one laboratory. No compound has a firm check. Earlier calculations of scattering at faces missed too. For adsorbates in eight small cells, a cutoff of 570 eV, a thicker slab and a denser self-consistent mesh each moved drift_lost by at most 1.5%, four times the summed k-points by at most 3% (but one bare face's by 7%), and a deeper and finer relaxation by at most 6%. Cells 1.5 times as wide moved it by at most 3% for four rough faces and by +13% for an oxidised one, and raised four lone adsorbates' cross-sections by 0 to 23%. A smearing of 0.2 eV can itself change a face's reflections. Quantum wave packets, in tight-binding models fitted to DFT, were run on wide unrelaxed films 4 to 10 nm thick, with a lifetime of 15 fs. Their rise over the bulk's resistivity was the following multiple of this model's for the same finite film: 1.07 to 1.4 for rough Cu(111) and Cu(100), 1.4 to 1.6 for rough Rh(111), 1.6 to 2.4 for rough Mo(100), 0.8 to 0.9 for flat Cu(111), 1.2 to 1.3 for flat Rh(111), and 1.6 to 1.9 for flat Mo(100). On flat Cu(100) they gave a rise of 2 to 4%, where this model gives under 0.5%."], "members": [{"member": "Cu(111)", "note": "Of the 7 atoms that were laid on each sample, only 5 and 5 stayed.", "r²SCAN": 10.14, "PBEsol": 10.2, "LAK": 10.12}, {"member": "Al(111)", "r²SCAN": 8.02, "PBEsol": 7.57, "LAK": 8.21}, {"member": "Co(0001)"}, {"member": "CoAl(110)"}, {"member": "CoSi2(111), ending in Si that lies 0.77 Å above the next layer, of Co", "note": "Of the 12 atoms that were laid on each sample, only 10 and 10 stayed.", "r²SCAN": 13.35, "PBEsol": 13.42, "LAK": 13.21}, {"member": "CuAl2(110), ending in Al that lies 1.35 Å above the next layer, of Al (cut 1)", "r²SCAN": 12.03, "PBEsol": 11.53, "LAK": 12.24}, {"member": "Ir(111)", "r²SCAN": 4.92, "PBEsol": 4.97, "LAK": 4.98, "PBEsol+SOC": 5.33}, {"member": "IrAl(110)", "note": "Its own record has a doubt."}, {"member": "Mo(110)", "note": "Its two samples' drift_lost differs by 0.06.", "r²SCAN": 7.49, "PBEsol": 7.59, "LAK": 7.62}, {"member": "NiAl(110)", "note": "Of the 7 atoms that were laid on each sample, only 7 and 5 stayed. Its two samples' drift_lost differs by 0.08.", "r²SCAN": 12.3, "PBEsol": 12.13, "LAK": 12.34}, {"member": "NiSi(010)"}, {"member": "NiSi2(111), ending in Si that lies 0.78 Å above the next layer, of Ni", "r²SCAN": 21.68, "PBEsol": 21.04, "LAK": 22.2}, {"member": "Rh(111)", "r²SCAN": 4.15, "PBEsol": 4.22, "LAK": 4.17}, {"member": "RhAl(110)", "note": "Of the 8 atoms that were laid on each sample, only 8 and 4 stayed. Its two samples' drift_lost differs by 0.08. Its own record has a further doubt."}, {"member": "Ru(0001)", "r²SCAN": 5.68, "PBEsol": 5.76, "LAK": 5.62}, {"member": "RuAl(110)", "note": "Its two samples' drift_lost differs by 0.06.", "r²SCAN": 8.15, "PBEsol": 8.22, "LAK": 8.24}, {"member": "TiSi2(001)", "note": "In this cell the flat bare face is reconstructed, with its outermost atoms 0.16 Å rms off the crystal's period. It may differ in another cell or when warm. Its two samples' drift_lost differs by 0.06.", "r²SCAN": 13.24, "PBEsol": 13.33, "LAK": 13.26}, {"member": "W(110)", "r²SCAN": 8.69, "PBEsol": 8.4, "LAK": 9.61, "PBEsol+SOC": 9.92}]}]}